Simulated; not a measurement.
{"formula": "Ca2Al2O5", "space_group": "Fmmm", "property": "point defect", "of": {"defect": "Gd on Ca's site"}, "method": {"name": "r²SCAN supercell at one k-point, searched from several starting structures in PBEsol, relaxed in VASP, given its energies by single points in our DFT code, corrected for its size, and set against HSE06's band edges, with the 4f electrons of Gd held in the core, as many as Gd³⁺ has, but only in VASP", "program": "VASP 6.6.1 for the supercells' structures, with our DFT code for their energies, our DFT code for the band edges and the permittivity, and pydefect 0.10.1 for the correction", "known_error": "This sort of defect wasn't checked systematically, but donors' levels deeper than 0.1 eV were 0.4 eV from measured ones on average, and anion vacancies' 0.6 eV; any level at which the 4f shell of Gd gains or loses an electron is missing, and so is any charge that needs one; formation energies were 0.5 eV off for Schottky and Frenkel pairs, nearly all in halides, and a like calculation of neutral oxygen vacancies was 0.8 eV off. All those tests but the oxygen vacancies' had VASP's energies for the supercells, and not our DFT code's. The cells weren't relaxed again in our DFT code, which would usually change the energies only slightly."}, "notes": ["Charges from +1 to −1 were calculated, in a supercell of 90 atoms whose images lie 11.0 Å apart. There, at one mean-value k-point, away from Γ, VASP relaxed eleven defect structures with PBEsol, and then, with r²SCAN, the best at each charge that the defect held. A relaxation stops, often at its first step in the second functional, once it is predicted to gain under 4 meV more in the first or 8 meV in the second, and that gain is counted. One that runs out of steps may have up to 50 meV left. The size correction (after Kumagai and Oba) uses a static permittivity of 9.8 to 11.7 by axis.", "This Gd has its usual valence at a charge of +1, so at −1 the last electrons may be trapped on the host's atoms beside it. Only the nearest neighbours are listed, so longer bonds may be left out. HSE06 often makes so wide a gap too narrow, by a few tenths of an eV or, in the widest, by over 2 eV, so levels may lie further from one edge or both than is given, and one just inside the true gap may be missed. The edges' error also passes into the formation energies of charged states, and of those with a shallow or localised carrier.", "The remaining notes are on the crystal's structure and ground state.", "The crystal lies 28 meV per atom above another structure of this formula, a measured one (COD 9002389) in space group Ima2.", "The gap in r²SCAN is typically 20 to 30% too narrow, by our tests."], "caution": "Some of these results are doubtful; see the notes after them.", "structure": {"cell": {"a": 7.439, "b": 7.616, "c": 14.447}, "sites": [["Ca", "16m", 0, 0.227, 0.1437], ["Al", "8d", 0.25, 0, 0.25], ["Al", "8g", 0.3232, 0, 0], ["O", "8f", 0.25, 0.25, 0.25], ["O", "8h", 0, 0.3356, 0], ["O", "8i", 0, 0, 0.2619], ["O", "16n", 0.2185, 0, 0.1082]], "relaxed_in": "r²SCAN", "starting_structure": "a calculated one from the Alexandria database"}, "values": {"host_band_gap_eV": 5.16, "stable_charges": null, "transition_levels": [{"charges": "+1/0", "above_valence_band_eV": null, "below_conduction_band_eV": null}], "formation_energy_with_fermi_level_at_valence_band_top_eV": {"+1": -3.39, "0": null}, "formation_energy_with_fermi_level_in_mid_gap_eV": -0.81, "growth_for_these_energies": {"favours_the_defect": "most", "chemical_potentials_from_elements_at_0_K_eV": {"Gd": -1.24, "Ca": -0.96}, "in_equilibrium_with": ["the phases into which the crystal would decompose, in its place", "solid CaO from the Materials Project", "solid Ca₅Al₆O₁₄ from the Materials Project", "solid GdAl₂ from the Materials Project", "solid GdAlO₃ from the Materials Project"]}}, "ground_state": {"method": "r²SCAN", "program": "our DFT code", "energy_above_hull_meV_per_atom": 28, "magnetic_order": "none"}, "notes_on_the_results": {"notes": ["Aligned by the mean electrostatic potential, HSE06's valence-band top lies 0.80 eV below r²SCAN's, and its conduction-band bottom 0.19 eV above r²SCAN's, whose gap is 4.16 eV with the supercell's settings. Unless it is said below, a deep level stays put while those edges move, so its depth changes by that edge's shift.", "The formation energies and levels are from single points in our DFT code with r²SCAN, at the same k-point, on the structures that VASP relaxed: the perfect cell's and the defect's at charges of +1, 0 and −1. The elements' energies are our DFT code's too, as the chemical potentials are. The structures, the spins, the orbitals that decide which states count and the trapped electron's binding are VASP's. So are r²SCAN's own gap and band edges above. In our DFT code, Gd's seven 4f electrons are in the valence, with their spins parallel to any others.", "The level (+1/0) isn't settled: at a charge of 0, the search for a trapped electron found only one that has at most a quarter of its orbital on any one atom, and whose depth this method can't give. Whatever that state's energy, the charges +1 and −1 cross 4.33 eV above the valence-band top and 0.82 eV below the conduction-band bottom, so the donor level is at least that deep.", "At a charge of +1, it has 7 O at 2.25 to 2.41 Å, where Ca had 7 O at 2.23 to 2.49 Å. At a charge of −1, it has 7 O at 2.31 to 2.53 Å, where Ca had 7 O at 2.23 to 2.49 Å, and one O atom has moved 1.4 Å off its site.", "These energies put the crystal 26 meV per atom above its competing phases of other formulas, which is within the functional's error, so it is taken as level with them, which narrows the chemical potentials' range or fixes them.", "In VASP the 4f electrons of Gd are held in the core, so any band edge, level or trapping that they would bring is left out. At a charge of −1 the extra electrons spread widely from each of the search's usual starting structures that settled in PBEsol, whose conduction band lies too low. So four distorted starting structures were relaxed again at a k-point where that band lies 0.37 eV higher. The lowest structure that kept those electrons localised was relaxed in r²SCAN at the usual k-point, and kept them there too.", "These further numbers aren't settled. A state at a charge of 0 isn't counted, since a carrier might trap itself more deeply. If it is counted, then by r²SCAN's own states, at +1, 0 and −1, the metastable (+1/0) lies 0.44 eV below the conduction-band bottom. At a charge of 0 the search for a trapped electron found one that is bound by 0.57 eV, but only 11% of it lies on its leading atom. The distortion that traps the electron costs 1.80 eV, so that its light would peak at 2.78 eV.", "Whether a charge more negative than 0 is stable isn't known, since that turns on an energy that this method can't give.", "These numbers aren't settled, and are only for information. The charges that came out stable are +1 and −1. With the Fermi level at the valence-band top, the formation energy came out at 1.71 eV or less at a charge of 0 and 5.27 eV at −1. A bound isn't a run's energy, but that of the next charge with a weakly bound carrier added. Counted from the valence-band top, the runs put the level (+1/−1) at 4.33 eV.", "O₂ is taken as no richer than at 1000 K and 1 bar, and all else is at 0 K. With the Fermi level less than 3.39 eV above the valence-band top its energy is below zero, so it would form until it had pushed the Fermi level back."]}, "run_times": {"this_property": ["Our DFT code, r²SCAN single point (18 atoms, 45 k-points): 8 s on 4 vCPUs (AMD EPYC).", "Our DFT code, HSE06 single point (18 atoms, 32 k-points): 25 s on 16 vCPUs (AMD EPYC).", "Our DFT code, r²SCAN single point with band energies (18 atoms, 96 k-points, bands at 4 k-points): 15 s on 4 vCPUs (AMD EPYC).", "Our DFT code, r²SCAN DFPT Γ-point phonons, permittivity and Born charges with their ground state (18 atoms, 45 k-points, further k-points of its own for the field's response): 24 s on 16 vCPUs (AMD EPYC).", "pydefect, finite-size charge corrections, 15 runs: 2 to 3 s each on 4 vCPUs (AMD EPYC), summing to 31 s.", "Our DFT code, r²SCAN single point, 4 runs (90 atoms, 1 k-point): from 43 s to 94 s (spin-polarised, charged cell) on 4 vCPUs (Intel Xeon), summing to 5.1 min.", "Its runs, timed or not, include those on the perfect crystal, and any on an element, but not those behind its hull of competing phases."]}}